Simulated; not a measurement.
{"formula": "Sc3HfIr2", "space_group": "Pmc2_1", "property": "relaxed structure and formation energy", "method": {"name": "r²SCAN", "program": "dft", "known_error": "On alloys and other crystals with few anions or none in our tests, it missed measured formation enthalpies by 0.05 eV per atom and volumes by 1.5% on average. Its competing phases and elements may have used any of our builds. Put on one zero, their energies agreed within 0.13 meV per atom in nine of ten, but about one magnetic run in fifty ended in another state."}, "notes": ["A learned potential took the relaxation's first steps, and DFT finished it. No distortion of lower symmetry was looked for, except any that an order of spins or orbitals brings, so the crystal may be unstable against one.", "The values with spin–orbit coupling rest on a further run, with no atom moved. All the others leave it out.", "The hull is built from a list of measured and predicted phases of these elements, in the same method. Most of those were relaxed by a learned potential and then loosely by DFT, which in a few left the potential's cell as it was.", "In our tests the cohesive energies of 22 transition metals missed by 0.4 eV per atom on average, and a compound carries its elements' errors in proportion.", "The states at the Fermi level are averaged over about 0.1 eV.", "A label such as Sc1 counts that element's sites, in the structure's order.", "The formation energy is relative to hcp Sc (ferromagnetic in r²SCAN, unlike the real metal; the moments lower that metal by about 40 meV per Sc atom), hcp Hf and fcc Ir.", "Our list of phases has no other structure of this formula, so none was compared."], "structure": {"cell": {"a": 4.368, "b": 8.248, "c": 6.596}, "sites": [["Sc", "2a", 0, 0.0869, 0], ["Sc", "2a", 0, 0.3248, 0.3668], ["Sc", "2b", 0.5, 0.1727, 0.6565], ["Hf", "2b", 0.5, 0.4194, 0.0199], ["Ir", "2a", 0, 0.3544, 0.7746], ["Ir", "2b", 0.5, 0.1581, 0.247]], "relaxed_in": "r²SCAN", "before_relaxation": {"source": "a calculated one from the Alexandria database", "space_group": "Pmc2_1", "cell": {"a": 4.377, "b": 8.26, "c": 6.621}, "sites": [["Sc", "2a", 0, 0.0847, 0], ["Sc", "2a", 0, 0.3238, 0.3681], ["Sc", "2b", 0.5, 0.1732, 0.6595], ["Hf", "2b", 0.5, 0.4204, 0.024], ["Ir", "2a", 0, 0.3553, 0.7767], ["Ir", "2b", 0.5, 0.1565, 0.2489]]}}, "values": {"formation_energy_eV_per_atom": -0.814, "energy_above_hull_meV_per_atom": 51, "cohesive_energy_eV_per_atom": 6.26, "band_gap_eV": 0.0, "states_at_fermi_level_per_eV_per_atom": 0.94, "unenhanced_sommerfeld_coefficient_mJ_per_K2_per_mol_of_atoms": 2.21, "density_g_per_cm3": 9.75, "volume_Å3_per_atom": 19.8, "magnetic_order": "none", "formation_energy_with_spin_orbit_eV_per_atom": -0.812, "band_gap_with_spin_orbit_eV": 0.0, "states_at_fermi_level_with_spin_orbit_per_eV_per_atom": 0.89, "dimensions_of_bonding": 3, "is_polar": true, "nearest_neighbours_Å": {"Hf–Ir": 2.62, "Sc–Ir": 2.66}, "neighbours": {"Sc1": "5 Ir (1 at 2.66, 2 at 2.79 and 2 at 3.41 Å), 8 Sc at 3.11 to 3.60 Å and 2 Hf at 3.51 Å", "Sc2": "4 Ir (3 at 2.70 and 1 at 2.71 Å), 4 Sc (1 at 3.11, 2 at 3.16 and 1 at 3.51 Å) and 4 Hf (2 at 3.20 and 2 at 3.26 Å)", "Sc3": "4 Ir (1 at 2.70, 2 at 2.76 and 1 at 2.79 Å), 2 Hf at 3.14 and 3.48 Å and 6 Sc (2 at 3.16 and 4 at 3.23 Å)", "Hf": "5 Ir (1 at 2.62, 2 at 2.77 and 2 at 3.33 Å), 8 Sc at 3.14 to 3.51 Å and 2 Hf at 3.56 Å", "Ir1": "5 Sc at 2.66 to 2.76 Å and 4 Hf (2 at 2.77 and 2 at 3.33 Å)", "Ir2": "1 Hf at 2.62 Å and 8 Sc (3 at 2.70, 3 at 2.79 and 2 at 3.41 Å)"}, "lowest_mixture_of_other_formulas": [{"formula": "Sc11Ir4", "space_group": "Fm-3m", "share_of_atoms": 0.455, "formation_energy_eV_per_atom": -0.746, "structure_is_from": "the Materials Project"}, {"formula": "Sc2Hf2Ir3", "space_group": "R-3m", "share_of_atoms": 0.318, "formation_energy_eV_per_atom": -1.031, "structure_is_from": "Alexandria"}, {"formula": "ScHfIr", "space_group": "Pnma", "share_of_atoms": 0.227, "formation_energy_eV_per_atom": -0.871, "structure_is_by_analogy": true}], "energy_above_that_mixture_meV_per_atom": 51}, "notes_on_the_results": {"notes": ["No lower state came from starting with parallel or opposed spins."]}, "run_times": {"relaxation_and_ground_state": ["The learned potential PET-MAD, first guess at the structure, which DFT may not use (12 atoms): 15 s on 4 vCPUs (AMD EPYC).", "r²SCAN single point, 14 runs (12 atoms): from 26 s (144 k-points, light settings) to 66 s (144 k-points, spin-polarised, light settings) on 4 vCPUs (Intel Xeon), summing to 12 min.", "r²SCAN single point, 6 runs (12 atoms): from 12 s to 22 s (both of those: 144 k-points, spin-polarised, light settings) on 16 vCPUs, summing to 1.8 min.", "r²SCAN relaxation (12 atoms, 168 k-points, 7 steps): 17 s on 16 vCPUs (AMD EPYC).", "r²SCAN single point with band energies (12 atoms, 200 k-points, bands at 198 k-points): 27 s on 16 vCPUs (AMD EPYC).", "r²SCAN single point with density of states (12 atoms, 108 k-points, 864-point k-mesh for the density of states): 17 s on 16 vCPUs (AMD EPYC).", "r²SCAN+SOC single point with density of states (12 atoms, 108 k-points, 864-point k-mesh for the density of states): 76 s on 16 vCPUs (Intel Xeon).", "Together these used 1.9 vCPU-hours."]}}